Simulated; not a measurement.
{"formula": "MnSn2(BO3)2", "space_group": "C2/m", "property": "relaxed structure and formation energy", "method": {"name": "r²SCAN+U+rVV10 (U = 1.7 eV on Mn)", "program": "dft", "known_error": "On oxides and halides with a U in our tests, it missed measured formation enthalpies by 0.03 eV per atom and volumes by 2% on average. Its competing phases and elements may have used one too. Put on one zero, their energies agreed within 0.13 meV per atom in nine of ten, but about one magnetic run in fifty ended in another state."}, "notes": ["A learned potential took the relaxation's first steps, and DFT finished it. No distortion of lower symmetry was looked for, except any that an order of spins or orbitals brings, so the crystal may be unstable against one.", "The values with spin–orbit coupling rest on a further run, with no atom moved and the spins started along c. All the others leave it out.", "The hull is built from a list of measured and predicted phases of these elements, in the same method. Most of those were relaxed by a learned potential and then loosely by DFT, which in a few left the potential's cell as it was.", "The energies of the metals with a U, and of O₂, F₂ and Cl₂, each have a shift that is fitted to measured formation enthalpies.", "A label such as O1 counts that element's sites, in the structure's order.", "Its gap is called direct or indirect in the zone of the magnetic cell, which is twice as large as the crystal's primitive cell and folds its bands.", "In our tests on oxides of divalent Mn or Ni, the gap in r²SCAN with a U was mostly too narrow, by up to 1.8 eV.", "r²SCAN+U+rVV10 can choose the wrong magnetic order, or give one to a crystal that really has none."], "caution": "Some of these results are doubtful; see the notes after them.", "structure": {"cell": {"a": 8.235, "b": 5.677, "c": 6.223, "beta": 96.29}, "sites": [["Mn", "2a", 0, 0, 0], ["Sn", "4i", 0.2966, 0, 0.6755], ["B", "4i", 0.4001, 0, 0.156], ["O", "4i", 0.2617, 0, 0.0133], ["O", "8j", -0.0186, 0.2952, 0.2271]], "relaxed_in": "r²SCAN+U+rVV10 (U = 1.7 eV on Mn)", "before_relaxation": {"source": "a calculated one from the Alexandria database", "space_group": "C2/m", "cell": {"a": 8.603, "b": 5.721, "c": 7.207, "beta": 113.05}, "sites": [["Mn", "2a", 0, 0, 0], ["Sn", "4i", 0.2238, 0, 0.7153], ["B", "4i", 0.442, 0, 0.1593], ["O", "4i", 0.2712, 0, 0.0435], ["O", "8j", 0.0375, 0.294, 0.2155]]}}, "values": {"formation_energy_eV_per_atom": -2.009, "energy_above_hull_meV_per_atom": 156, "band_gap_eV": 1.98, "gap_is_direct": false, "least_direct_gap_eV": 2.07, "density_g_per_cm3": 4.71, "volume_Å3_per_atom": 13.15, "magnetic_order": "antiferromagnetic", "kind_of_order_is_decided_in_this_method": true, "net_moment_μB_per_formula_unit": 0.0, "formation_energy_with_spin_orbit_eV_per_atom": -2.004, "band_gap_with_spin_orbit_eV": 1.97, "dimensions_of_bonding": 2, "is_polar": false, "nearest_neighbours_Å": {"B–O": 1.37, "Mn–O": 2.15, "Sn–O": 2.15}, "neighbours": {"Mn": "6 O (2 at 2.15 and 4 at 2.21 Å) [MnO₆ octahedron, angles 81 to 99°]", "Sn": "3 O (1 at 2.15 and 2 at 2.20 Å) [SnO₃, with angles of 64 and 86°]", "B": "3 O (1 at 1.37 and 2 at 1.39 Å)", "O1": "1 B at 1.37 Å, 1 Mn at 2.15 Å and 1 Sn at 2.15 Å", "O2": "1 B at 1.39 Å, 1 Sn at 2.20 Å and 1 Mn at 2.21 Å"}, "shortest_distances_of_other_pairs_Å": {"Mn–Sn": 3.34, "Sn–Sn": 3.61}, "lowest_mixture_of_other_formulas": [{"formula": "MnSn(BO3)2", "space_group": "R-3", "share_of_atoms": 0.909, "formation_energy_eV_per_atom": -2.381, "structure_is_from": "the Materials Project"}, {"formula": "Sn", "share_of_atoms": 0.091}], "energy_above_that_mixture_meV_per_atom": 156}, "notes_on_the_results": {"notes": ["The crystal's relaxation moved far from the starting structure.", "Through its 6 O, Mn shares corners with 6 Sn and 6 B. Through its 3 O, Sn shares an edge with 1 B, and corners with 3 Mn and 1 B. Through its 3 O, B shares an edge with 1 Sn, and corners with 3 Mn and 1 Sn.", "The strongest bonds, judged by their lengths, form layers, and the shortest contact between those is O–O at 3.38 Å.", "The formation energy is relative to Mn's fitted energy, grey Sn, α-rhombohedral B and O₂'s fitted energy.", "Occupations of the d shells' natural orbitals, out of 1 for each spin, with U = 1.7 eV on Mn: Mn, majority 1.00 × 3, 0.99 × 2 and minority 0.08 × 2, 0.03, 0.02, 0.01."]}, "run_times": {"relaxation_and_ground_state": ["The learned potential PET-OMat, first guess at the structure, which DFT may not use (11 atoms): 7 s on 4 vCPUs (Intel Xeon).", "r²SCAN+U+rVV10 single point, 3 runs (11 atoms, spin-polarised): from 14 s (63 k-points) to 15 s (64 k-points, light settings) on 4 vCPUs (AMD EPYC), summing to 43 s.", "r²SCAN+U+rVV10 single point, 12 runs (spin-polarised, light settings): from 6 s (22 atoms, 32 k-points) to 19 s (22 atoms, 120 k-points) on 16 vCPUs (AMD EPYC), summing to 2.0 min.", "r²SCAN+U+rVV10 relaxation, 5 runs (spin-polarised): from 11 s (11 atoms, 64 k-points, 6 steps) to 21 s (22 atoms, 144 k-points, 3 steps) on 16 vCPUs (AMD EPYC), summing to 84 s.", "r²SCAN+U+rVV10 single point with band energies, 4 runs (22 atoms, spin-polarised): from 12 s (24 k-points, bands at 15 k-points) to 33 s (144 k-points, bands at 150 k-points) on 16 vCPUs (AMD EPYC), summing to 92 s.", "r²SCAN+U+rVV10+SOC single point with band energies (22 atoms, 24 k-points, bands at 15 k-points): 1.8 min on 16 vCPUs (AMD EPYC).", "Together these used 1.8 vCPU-hours."]}}